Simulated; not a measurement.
{"material": "amorphous Si₄O₅N₂", "defect": "interstitial N", "method": "These results are calculated by density functional theory, in the hybrid HSE06 unless a key names another functional. The film is modelled by 6 periodic cells, with no surface, which were chosen from 32 for a low energy, a wide gap and few dangling bonds. First learned NEP potentials quenched them from the melt at about 4 K/ps and a chosen density, with springs against gas molecules, and the learned PET-MAD-S 1.6 annealed those. r²SCAN then aged each by keeping whichever of over 100 local disturbances lowered it, and r²SCAN+rVV10 relaxed it to zero stress. Plain r²SCAN then relaxed its atoms once more. Each site is a random hollow of a cell. The film only relaxes about the defect, and isn't melted or annealed with it. The search can move the defect by a bond or more, and to another place at each charge. Our plane-wave PAW DFT code relaxed each charge at fixed volume and spin, first in r²SCAN (500 eV) from distorted starts and from the neighbouring charges' structures, and then in HSE06 (450 eV) from the best of those, at the k-point (¼, ¼, ¼), with Γ too for the band edges. Spin–orbit coupling and zero-point motion are left out. Charged cells have Kumagai and Oba's correction, and vertical levels that of Gake et al., both in our own code, with the film's dielectric constants from perturbation theory in r²SCAN, at Γ in one to three of its cells.", "known_error": "In our tests, mostly on vacancies, H and main-group guests in oxides and nitrides, a site's thermodynamic level in HSE06 moved by 0.05 eV in VASP at the same structures (root mean square), by 0.2 in a cell four times as large, and by 0.2 with 60% more starts, which moved a mean of six sites by 0.1. Most hardly moved, and a few by 1 eV or more. Those starts moved HSE06's vertical levels by 0.4 eV, and formation energies in both HSE06 and r²SCAN by 0.2, apart from two sites in Si₃N₄. Where we compared them, HSE06's gaps of such cells lay from about 1.5 eV under measured ones (SiO₂ and AlN) to about 1 over (Nb₂O₅), so whether a level near an edge is in a real film's gap isn't settled.", "check_against_measurements": "We found no measured level of an identified defect in an amorphous nitride. In HSE06, eleven vertical levels in amorphous oxides were 0.9 eV from measured absorption, photoemission and detrapping energies (root mean square), which misses our bar of 0.6, though an absorption also has the attraction that these leave out. The error in a change was 1.2 eV, against 2.1 for predicting none. HSE06's thermodynamic levels in two silicate glasses failed against redox potentials in melts: under 80% of pairs were in order, and changes were worse than predicting none. A melt compensates each charge and these cells don't, and the errors follow the defect's charge, by about 1 eV for each unit.", "warnings": ["Some of these results are doubtful; see the notes after them."], "definitions": "A level is the Fermi level at which two relaxed charges are equal in energy, whatever barrier lies between them. A vertical level keeps the atoms of its first charge, and has no attraction between electron and hole. Each method's edges are its own highest filled and lowest empty levels of the same cell with nothing added. They can be tail states, and they and the film's own traps can lie on the miscoordinated atoms that a fast quench leaves. U is the level at which a charge gains an electron less that at which it loses one. It is given only at sites where every carrier is on or beside the defect, so its mean needn't be the difference of the mean levels. A carrier counts as spread if under about half of it lies in a sphere of 15 atoms' volume. So small a cell can't hold a shallow, hydrogen-like state. A state with no unpaired electron is spin-restricted. Each method has its own state of each charge, which is the lowest that it found, except that one with a spread carrier has to be 0.7 eV lower to count, and one with a carrier trapped elsewhere 0.5 eV. Charges that weren't tried can be lower, as the film itself can trap further carriers. A bond is any contact within 0.45 Å of the covalent radii's sum that no third atom bridges at over 80°. Formation energies have the Fermi level at the method's own valence edge, and exchange atoms with N₂ molecules. They leave out what the glass itself gained, where undoing the defect shows a gain. An atom's spin or share is that in its Voronoi cell.", "charges_tried": ["+1", "0", "−1", "−2"], "charges_left_out_as_too_large_for_the_cell": ["−3"], "site": "5 of 6", "place_angstrom": [2.13, 8.55, 5.07], "the_host_cells_atoms_by_number_of_bonds_in_r2scan": {"N": {"2": 1, "3": 19}, "O": {"2": 49, "3": 1}, "Si": {"4": 40}}, "structure_before_relaxing_made_from_the_r2scan_host": {"lattice_angstrom": [[11.436, -0.091, 0.064], [-0.092, 11.406, 0.148], [0.065, 0.148, 11.152]], "positions_angstrom": {"N1": [10.45, 8.49, 7.92], "N2": [9.74, 11.21, 1.17], "N3": [2.96, 6.52, 1.05], "N4": [5.6, 7.33, 1.32], "N5": [2.16, 5.39, 9.82], "N6": [3.51, 3.82, 0.92], "N7": [4.33, 5.38, 3.16], "N8": [11.22, 1.05, 9.98], "N9": [2.45, 9.31, 1.1], "N10": [0.33, 5.61, 5.06], "N11": [7.03, 7.51, 9.93], "N12": [4.31, 1.19, 1.29], "N13": [8.2, 6.93, 7.5], "N14": [7.2, 0.73, 1.1], "N15": [5.28, 9.98, 1.99], "N16": [6.26, 11.31, 6.02], "N17": [2.19, 2.65, 9.19], "N18": [9.1, 6.66, 4.91], "N19": [1.09, 6.95, 7.54], "N20": [9.8, 6.37, 9.81], "O21": [4.19, 5.6, 5.84], "O22": [6.23, 3.07, 0.58], "O23": [2.22, 8.06, 9.94], "O24": [4.86, 5.73, 10.52], "O25": [0.94, 4.33, 7.57], "O26": [7.29, 8.11, 3.23], "O27": [6.69, 2.39, 7.07], "O28": [11.41, 8.08, 5.4], "O29": [8.11, 5.45, 2.86], "O30": [5.93, 6.0, 7.82], "O31": [3.61, 6.83, 8.09], "O32": [10.62, 11.05, 7.28], "O33": [7.74, 1.95, 4.75], "O34": [1.38, 9.65, 6.94], "O35": [5.77, 0.77, 3.4], "O36": [5.89, 3.79, 4.95], "O37": [8.21, 4.31, 6.11], "O38": [3.22, 10.98, 3.24], "O39": [0.96, 0.05, 1.4], "O40": [11.27, 3.72, 9.96], "O41": [10.38, 4.05, 3.48], "O42": [2.35, 0.18, 10.29], "O43": [8.47, 3.08, 1.95], "O44": [10.83, 7.11, 2.96], "O45": [11.01, 2.24, 1.1], "O46": [3.73, 8.16, 3.11], "O47": [1.71, 4.38, 3.02], "O48": [0.44, 7.33, 0.61], "O49": [10.23, 5.76, 7.17], "O50": [0.22, 10.03, 10.8], "O51": [4.71, 2.51, 9.94], "O52": [1.6, 0.58, 7.84], "O53": [6.08, 8.7, 7.55], "O54": [3.87, 2.71, 3.37], "O55": [4.31, 1.54, 7.54], "O56": [10.2, 5.16, 1.26], "O57": [7.99, 11.05, 3.52], "O58": [0.58, 2.87, 4.9], "O59": [8.27, 10.01, 7.29], "O60": [7.67, 9.54, 1.24], "O61": [1.11, 0.33, 5.26], "O62": [4.05, 4.14, 7.96], "O63": [9.16, 7.47, 0.86], "O64": [9.38, 10.39, 9.61], "O65": [6.46, 6.28, 4.73], "O66": [7.49, 5.68, 11.44], "O67": [6.15, 11.28, 8.44], "O68": [10.83, 0.9, 3.4], "O69": [8.9, 2.52, 10.7], "O70": [1.83, 1.58, 3.05], "Si71": [0.71, 1.43, 4.19], "Si72": [5.82, 1.01, 7.18], "Si73": [3.29, 4.06, 2.65], "Si74": [7.16, 3.13, 5.7], "Si75": [1.98, 7.77, 0.42], "Si76": [6.14, 6.56, 11.08], "Si77": [6.46, 8.71, 1.93], "Si78": [10.53, 6.76, 1.38], "Si79": [0.43, 4.24, 4.03], "Si80": [8.2, 10.95, 1.85], "Si81": [5.21, 5.24, 4.64], "Si82": [10.77, 6.86, 4.54], "Si83": [9.67, 10.0, 8.05], "Si84": [0.43, 5.59, 6.76], "Si85": [7.76, 6.69, 3.84], "Si86": [3.83, 2.69, 8.61], "Si87": [10.4, 10.98, 10.72], "Si88": [9.7, 7.01, 8.34], "Si89": [2.21, 6.85, 8.86], "Si90": [10.54, 2.49, 10.7], "Si91": [0.77, 11.15, 6.87], "Si92": [4.67, 2.62, 0.38], "Si93": [5.69, 0.29, 1.81], "Si94": [3.62, 9.64, 2.38], "Si95": [8.71, 5.83, 6.33], "Si96": [0.4, 8.38, 6.9], "Si97": [3.38, 1.22, 2.77], "Si98": [1.27, 4.06, 9.17], "Si99": [7.68, 2.35, 0.74], "Si100": [6.68, 10.19, 7.3], "Si101": [4.44, 5.62, 7.44], "Si102": [7.05, 0.5, 4.37], "Si103": [8.53, 6.79, 10.74], "Si104": [6.75, 7.35, 8.24], "Si105": [4.18, 6.84, 2.22], "Si106": [1.48, 10.52, 0.4], "Si107": [1.43, 1.13, 9.33], "Si108": [9.27, 4.42, 2.36], "Si109": [3.35, 5.38, 11.11], "Si110": [11.04, 0.76, 1.8], "N111": [2.13, 8.55, 5.07]}}, "gap_in_hse06_ev": 5.08, "gap_in_r2scan_ev": 4.14, "levels": [{"charges": "+1/0", "above_valence_edge_in_hse06_ev": 0.64, "below_conduction_edge_in_hse06_ev": 4.45, "above_valence_edge_in_r2scan_ev": -0.08}, {"charges": "0/−1", "above_valence_edge_in_hse06_ev": 1.94, "below_conduction_edge_in_hse06_ev": 3.14, "above_valence_edge_in_r2scan_ev": 1.15}, {"charges": "−1/−2", "above_valence_edge_in_hse06_ev": 3.04, "below_conduction_edge_in_hse06_ev": 2.05, "above_valence_edge_in_r2scan_ev": 2.16}], "vertical_levels": [{"from_charge": "+1", "to_charge": "0", "above_valence_edge_in_hse06_ev": 2.59, "below_conduction_edge_in_hse06_ev": 2.49}, {"from_charge": "0", "to_charge": "−1", "above_valence_edge_in_hse06_ev": 4.24, "below_conduction_edge_in_hse06_ev": 0.85}], "u_by_charge_in_hse06_ev": {"0": 1.31, "−1": 1.09}, "states_in_hse06": [{"charge": "+1", "unpaired_electrons": 0, "carriers": "on or beside the defect", "lowest_of_the_charges_tried_at_fermi_levels": "below 0.64 eV", "formation_energy_in_hse06_ev": 1.63, "formation_energy_in_r2scan_ev": 2.22, "correction_included_in_hse06_ev": 0.45, "bonds_of_the_added_N": "N at 1.24, Si at 1.80 Å", "N_atoms_that_moved_over_1.2_angstrom_and_may_have_moved_the_defect": 1, "new_bonds_between_anions": ["N16–N111 at 1.24 Å"], "other_minima": [{"uncorrected_energy_over_this_in_hse06_ev": 0.2, "unpaired_electrons": 0}], "unpaired_electrons_tried_in_either_method": [0, 2], "starts": {"HSE06": 2, "r²SCAN": 25}, "largest_force_ev_per_angstrom": 0.025, "relaxed_positions_of_atoms_that_moved_over_0.15_angstrom": {"N11": [7.08, 7.39, 10.04], "N14": [7.18, 0.72, 0.91], "N16": [6.25, 11.54, 5.7], "O30": [5.94, 5.8, 7.92], "O33": [7.8, 2.12, 4.67], "O35": [5.81, 0.93, 3.16], "O52": [1.47, 0.68, 7.72], "O53": [5.92, 8.45, 7.87], "O57": [8.07, 11.23, 3.36], "O59": [8.14, 9.88, 7.49], "O67": [5.99, 11.2, 8.25], "Si80": [8.21, 10.98, 1.69], "Si93": [5.67, 0.29, 1.62], "Si100": [6.56, 9.85, 7.54], "Si102": [7.15, 0.79, 4.02], "Si104": [6.75, 7.12, 8.4], "N111": [6.43, 10.33, 5.81]}}, {"charge": "0", "unpaired_electrons": 1, "carriers": "on or beside the defect", "lowest_of_the_charges_tried_at_fermi_levels": "above 0.64 eV and below 1.94 eV", "formation_energy_in_hse06_ev": 2.27, "formation_energy_in_r2scan_ev": 2.14, "bonds_of_the_added_N": "N at 1.38, Si at 1.77, Si at 1.78 Å", "N_atoms_that_moved_over_1.2_angstrom_and_may_have_moved_the_defect": 1, "new_bonds_between_anions": ["N16–N111 at 1.38 Å"], "atoms_with_most_spin": [{"atom": "N16", "spin": 0.58, "from_the_added_atom_angstrom": 1.4, "bonds": "N at 1.38, Si at 1.72 Å"}, {"atom": "N111", "spin": 0.32}], "other_minima": [{"uncorrected_energy_over_this_in_hse06_ev": 0.19, "unpaired_electrons": 1}], "unpaired_electrons_tried_in_either_method": [1, 3], "starts": {"HSE06": 2, "r²SCAN": 27}, "largest_force_ev_per_angstrom": 0.036, "relaxed_positions_of_atoms_that_moved_over_0.15_angstrom": {"N14": [7.21, 0.7, 0.92], "N16": [5.41, 11.89, 5.81], "O35": [5.86, 0.81, 3.19], "O51": [4.72, 2.72, 9.98], "O55": [4.13, 1.58, 7.77], "O57": [8.07, 11.12, 3.37], "O67": [6.08, 11.24, 8.22], "Si72": [5.56, 1.11, 7.26], "Si86": [3.73, 2.82, 8.73], "Si93": [5.71, 0.28, 1.65], "Si102": [7.07, 0.48, 4.21], "N111": [6.33, 10.88, 5.66]}}, {"charge": "−1", "unpaired_electrons": 0, "carriers": "on or beside the defect", "lowest_of_the_charges_tried_at_fermi_levels": "above 1.94 eV and below 3.04 eV", "formation_energy_in_hse06_ev": 4.21, "formation_energy_in_r2scan_ev": 3.3, "correction_included_in_hse06_ev": 0.2, "bonds_of_the_added_N": "N at 1.54, Si at 1.73, Si at 1.80 Å", "N_atoms_that_moved_over_1.2_angstrom_and_may_have_moved_the_defect": 2, "new_bonds_between_anions": ["N16–N111 at 1.54 Å"], "unpaired_electrons_tried_in_either_method": [0, 2], "starts": {"HSE06": 2, "r²SCAN": 25}, "largest_force_ev_per_angstrom": 0.019, "relaxed_positions_of_atoms_that_moved_over_0.15_angstrom": {"N1": [10.16, 8.51, 7.95], "N2": [9.97, 11.28, 1.34], "N12": [4.5, 1.03, 0.74], "N13": [8.08, 6.78, 7.49], "N14": [7.36, 0.71, 1.07], "N15": [5.4, 9.95, 1.89], "N16": [4.88, 11.85, 5.62], "N17": [2.11, 2.75, 9.35], "N19": [0.91, 7.03, 7.65], "O21": [4.17, 5.79, 5.77], "O27": [6.41, 2.24, 7.05], "O28": [11.28, 8.07, 5.49], "O30": [5.77, 6.0, 7.9], "O31": [3.44, 6.95, 8.02], "O32": [10.34, 11.14, 7.74], "O33": [7.59, 1.91, 4.76], "O34": [1.06, 9.78, 7.11], "O35": [5.75, 0.77, 3.17], "O36": [5.72, 3.77, 5.03], "O37": [8.07, 4.19, 6.17], "O38": [3.43, 10.88, 3.33], "O39": [1.32, 0.36, 1.25], "O42": [2.38, 0.12, 10.01], "O45": [11.08, 2.38, 1.03], "O47": [1.8, 4.17, 3.09], "O50": [0.34, 10.09, 10.94], "O51": [4.76, 3.0, 9.81], "O52": [1.36, 0.85, 7.71], "O53": [6.01, 8.62, 7.45], "O54": [3.93, 2.47, 3.3], "O55": [3.91, 1.72, 7.66], "O57": [8.13, 11.13, 3.52], "O58": [0.72, 2.94, 5.11], "O59": [7.99, 10.18, 7.57], "O60": [7.85, 9.55, 1.34], "O61": [0.21, 0.3, 5.41], "O62": [3.76, 4.29, 7.8], "O64": [9.34, 10.29, 9.94], "O67": [5.61, 11.21, 8.06], "O68": [11.57, 1.25, 3.28], "O70": [2.54, 1.1, 4.72], "Si71": [0.99, 1.42, 4.58], "Si72": [5.23, 1.09, 7.04], "Si73": [3.37, 3.85, 2.64], "Si74": [6.97, 3.04, 5.76], "Si80": [8.37, 10.99, 1.87], "Si83": [9.4, 9.99, 8.33], "Si86": [3.67, 2.94, 8.66], "Si87": [10.5, 10.99, 10.85], "Si91": [0.37, 11.24, 7.05], "Si93": [5.73, 0.27, 1.49], "Si95": [8.62, 5.7, 6.33], "Si96": [0.18, 8.45, 7.0], "Si97": [4.01, 0.88, 3.97], "Si100": [6.44, 10.16, 7.14], "Si101": [4.28, 5.75, 7.38], "Si102": [7.04, 0.47, 4.21], "Si106": [1.68, 10.63, 0.34], "Si110": [11.35, 0.94, 1.74], "N111": [6.13, 10.95, 5.56]}}, {"charge": "−2", "unpaired_electrons": 1, "carriers": "on or beside the defect", "lowest_of_the_charges_tried_at_fermi_levels": "above 3.04 eV", "formation_energy_in_hse06_ev": 7.25, "formation_energy_in_r2scan_ev": 5.46, "correction_included_in_hse06_ev": 1.04, "bonds_of_the_added_N": "Si at 1.70, Si at 1.73 Å", "N_atoms_that_moved_over_1.2_angstrom_and_may_have_moved_the_defect": 2, "atoms_with_most_spin": [{"atom": "N111", "spin": 0.77}, {"atom": "N16", "spin": 0.16, "from_the_added_atom_angstrom": 2.4, "bonds": "Si at 1.67, Si at 1.73, Si at 1.96 Å"}], "unpaired_electrons_tried_in_either_method": [1], "starts": {"HSE06": 1, "r²SCAN": 25}, "largest_force_ev_per_angstrom": 0.024, "relaxed_positions_of_atoms_that_moved_over_0.15_angstrom": {"N1": [10.19, 8.44, 8.0], "N2": [9.94, 11.31, 1.39], "N12": [4.48, 1.02, 0.65], "N13": [8.09, 6.73, 7.5], "N14": [7.33, 0.7, 0.96], "N15": [5.39, 9.94, 1.83], "N16": [5.0, 12.22, 5.39], "N17": [2.12, 2.71, 9.32], "N19": [0.95, 7.02, 7.61], "O21": [4.17, 5.79, 5.77], "O27": [6.39, 2.27, 7.08], "O28": [11.25, 8.07, 5.5], "O30": [5.78, 5.89, 7.91], "O31": [3.48, 6.9, 8.03], "O32": [10.27, 11.07, 7.76], "O33": [7.56, 1.86, 4.79], "O34": [1.02, 9.78, 7.08], "O35": [5.69, 0.77, 3.05], "O36": [5.73, 3.79, 5.01], "O37": [8.07, 4.16, 6.14], "O38": [3.41, 10.9, 3.31], "O39": [1.3, 0.39, 1.29], "O42": [2.35, 0.11, 10.04], "O45": [11.07, 2.4, 1.04], "O47": [1.75, 4.22, 3.03], "O50": [0.34, 10.1, 11.03], "O51": [4.75, 3.03, 9.78], "O52": [1.3, 0.82, 7.74], "O53": [5.96, 8.49, 7.49], "O54": [3.85, 2.52, 3.22], "O55": [3.93, 1.62, 7.66], "O57": [7.97, 11.23, 3.49], "O58": [0.73, 2.97, 5.1], "O59": [7.93, 9.98, 7.92], "O60": [7.86, 9.57, 1.35], "O61": [0.15, 0.36, 5.45], "O62": [3.73, 4.23, 7.74], "O64": [9.4, 10.22, 10.04], "O67": [5.58, 11.13, 7.84], "O68": [11.51, 1.29, 3.3], "O70": [2.49, 1.08, 4.65], "Si71": [0.95, 1.44, 4.58], "Si72": [5.24, 1.08, 6.89], "Si73": [3.33, 3.9, 2.59], "Si74": [6.95, 3.0, 5.74], "Si80": [8.3, 11.04, 1.91], "Si83": [9.41, 9.9, 8.45], "Si86": [3.69, 2.88, 8.61], "Si87": [10.5, 10.98, 10.94], "Si88": [9.58, 6.87, 8.34], "Si91": [0.3, 11.23, 7.06], "Si92": [4.73, 2.58, 0.23], "Si93": [5.71, 0.27, 1.42], "Si94": [3.78, 9.64, 2.36], "Si95": [8.62, 5.66, 6.32], "Si96": [0.17, 8.43, 7.0], "Si97": [4.0, 0.95, 3.91], "Si100": [6.51, 9.99, 7.14], "Si101": [4.3, 5.69, 7.37], "Si102": [6.78, 0.43, 4.34], "Si104": [6.67, 7.22, 8.25], "Si106": [1.68, 10.65, 0.39], "Si110": [11.32, 0.96, 1.77], "N111": [6.65, 10.44, 5.51]}}], "notes_on_the_results": {"warnings": ["HSE06 often shares a hole between two O in silica, as at five of our six sites of Al there, where spin resonance finds it on one."]}}